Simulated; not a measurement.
{"formula": "W2B", "space_group": "I4/mcm", "property": "vacancy", "of": {"defect": "W vacancy", "charge": 0}, "method": {"name": "r²SCAN supercell, relaxed in a fixed cell", "program": "dft", "known_error": "In 25 pure metals the vacancy's energy was 0.3 eV from the measured one on average and up to 1.1 eV off; no alloy or metallic compound was checked, and of magnetic compounds only two oxides, whose O vacancies were 0.3 and 0.9 eV too high."}, "notes": ["It is in a supercell of 96 atoms that repeats every 11.1 Å.", "In the compound the chemical potential of W is at most its element's, and wherever it is lower, the vacancy costs less by as much.", "The values leave out spin–orbit coupling."], "values": {"formation_energy_with_its_atom_put_in_its_element_eV": 2.45, "the_same_with_no_atom_moved_eV": 2.8, "element_as": "bcc W (space group Im-3m)", "change_of_net_moment_muB": 0.0}, "structure": {"cell": {"a": 5.561, "c": 4.758}, "sites": [["W", "8h", 0.1699, 0.6699, 0], ["B", "4a", 0, 0, 0.25]], "relaxed_in": "r²SCAN", "starting_structure": "a measured one from the Crystallography Open Database"}, "ground_state": {"method": "r²SCAN", "program": "dft", "energy_above_hull_meV_per_atom": 0, "magnetic_order": "none"}, "notes_on_the_results": {"notes": ["Relaxing moves the nearest atoms: 4 B by 0.02 Å outwards on average; 3 W by 0.11 Å inwards on average.", "A learned potential (PET-OMat) gave DFT its first guess, and found no other low minimum by pushing the atoms around this vacancy."]}, "run_times": {"this_property": ["The learned potential PET-OMat, relaxations of a supercell with a vacancy (95 atoms, 1 defect position): 47 s on 16 vCPUs (AMD EPYC).", "r²SCAN relaxation in a fixed cell, 2 runs (16 k-points): 4.8 min (96 atoms, 4 steps) and 7.8 min (95 atoms, 6 steps) on 16 vCPUs (AMD EPYC).", "r²SCAN single point, 5 runs: from 44 s (6 atoms, 2,352 k-points) to 8.6 min (95 atoms, 147 k-points) on 16 vCPUs, summing to 18 min.", "r²SCAN single point (6 atoms, 256 k-points): 2 s on 4 vCPUs (AMD EPYC).", "Together these used 8.5 vCPU-hours.", "Its runs, timed or not, include those on the perfect crystal, but not any shared ones behind its element's energy."]}}